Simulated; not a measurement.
{"formula": "TlLuTe2", "space_group": "R-3m", "property": "point defect", "of": {"defect": "interstitial Te"}, "method": {"name": "DD-RSH-CAM supercell at one k-point, with the atoms held where r²SCAN+rVV10 left them after a search in PBEsol, and corrected for its size", "program": "VASP 6.6.1, with our DFT code for the band gap and the permittivities, our DFT code for the step to the valence-band top, and pydefect 0.10.1 for the correction", "known_error": "This sort of defect wasn't checked systematically, but donors' levels deeper than 0.1 eV were 0.4 eV from measured ones on average, and anion vacancies' 0.2 eV. Any check of this hybrid's levels against measurement, here or in the notes, used r²SCAN's step from the supercell's highest filled level to the valence-band top. None was repeated with the hybrid's own step, which is used here. That step is calculated in our DFT code, and is taken to be the same in VASP."}, "notes": ["Charges from +2 to −2 were calculated, in a supercell of 48 atoms whose images lie 12.1 Å apart. There, at one mean-value k-point, away from Γ, VASP relaxed 16 defect structures with PBEsol, and then, with r²SCAN+rVV10, the best at each charge that the defect held. A relaxation stops, often at its first step in the second functional, once it is predicted to gain under 4 meV more in the first or 8 meV in the second, and that gain is counted. One that runs out of steps may have up to 50 meV left. The size correction (after Kumagai and Oba) uses a static permittivity of 19 to 23 by axis.", "Only its likeliest places were calculated, so a lower one may have been missed. Only the nearest neighbours are listed, so longer bonds may be left out.", "The remaining notes are on the crystal's structure and ground state.", "Without spin–orbit coupling, a narrow gap in r²SCAN+rVV10 of a compound of Sb, Te, Hg or Tl can be too wide as well as too narrow.", "With spin–orbit coupling a gap in r²SCAN+rVV10 is usually too narrow, so it needn't be nearer the real one than the gap without."], "caution": "Some of these results are doubtful; see the notes after them.", "values": {"host_band_gap_eV": 1.0, "stable_charges": [0, -2], "further_charges_may_be_stable": true, "transition_levels": [{"charges": "0/-2", "above_valence_band_eV": 0.67, "below_conduction_band_eV": 0.32}]}, "structure": {"cell": {"a": 4.336, "c": 24.289}, "sites": [["Tl", "3a", 0, 0, 0], ["Lu", "3b", 0, 0, 0.5], ["Te", "6c", 0, 0, 0.2369]], "relaxed_in": "r²SCAN+rVV10", "starting_structure": "a calculated one from the Materials Project"}, "ground_state": {"method": "r²SCAN+rVV10", "program": "our DFT code", "energy_above_hull_meV_per_atom": 0, "magnetic_order": "none"}, "notes_on_the_results": {"notes": ["VASP then ran DD-RSH-CAM on three of the defect's structures and on the perfect cell, with the atoms held. Those are the states that were stable in r²SCAN or might become so, and the hybrid hasn't tested any other charge. The valence-band top is the perfect cell's highest level, moved by DD-RSH-CAM's own step from its k-point to the true top, and the gap of 1.0 eV is DD-RSH-CAM's by our DFT code. These values leave out spin–orbit coupling, which narrows the ground state's gap by 0.14 eV. The step from the perfect cell's highest filled level to the valence-band top is 0.88 eV, by two DD-RSH-CAM runs in our DFT code on r²SCAN+rVV10's structures: the perfect supercell at its one k-point, and the crystal's own cell on a k-mesh. Having only one k-point shifts that level, usually downwards through the exact exchange, and counting the step from it cancels that error. DD-RSH-CAM's share of exact exchange falls from 100% at short range to 11% at long range, which is the inverse of the crystal's electronic permittivity, and is half way between at 0.4 Å.", "As the Fermi level rises through the gap, the defect's charge goes from 0 to −2. (0/−2) lies 0.67 eV above the valence-band top and 0.32 eV below the conduction-band bottom. It takes more than one electron at once, but there the charge −1 lies 0.02 eV higher, so near that a negative U isn't shown. No positive state was found to be stable in the gap.", "Counting from the valence-band top, the study from r²SCAN+rVV10's energies, in HSE06's gap of 1.0 eV, has (0/−1) at 0.59 eV; (−1/−2) at 0.67 eV. That puts (0/−1) 0.37 eV and (−1/−2) 0.29 eV below HSE06's conduction-band bottom.", "At a charge of −2, it has 3 Tl at 3.00 Å, 1 Lu at 3.11 Å and 4 Te at 3.31 to 3.42 Å. At a charge of 0, it has 2 Te at 2.91 to 2.97 Å and 3 Tl at 3.02 to 3.42 Å, and 2 Tl atoms have moved 0.8 to 0.9 Å away from it.", "Not every starting structure settled in the search for a distortion that traps a hole at a charge of −2, so a lower state at a charge of −1 may have been missed."]}, "run_times": {"this_property": ["Our DFT code, r²SCAN DFPT permittivity and Born charges with their ground state (4 atoms, 108 k-points, 500-point k-mesh for the density and further k-points of its own for the field's response): 81 s on 4 vCPUs (Intel Xeon Platinum 8488C).", "Our DFT code, RPA@r²SCAN dielectric matrix at one q-point with its ground state (4 atoms, 4 k-points, 1,183 empty bands, 150 eV screening cutoff): 12 s on 16 vCPUs (Intel Xeon).", "Our DFT code, DD-RSH-CAM single point (4 atoms, 108 k-points): 18 s on 16 vCPUs (Intel Xeon).", "Our DFT code, DD-RSH-CAM's screened stand-in single point with band energies (4 atoms, 108 k-points, bands at 3 k-points): 44 s on 16 vCPUs (Intel Xeon).", "Our DFT code, r²SCAN single point, 2 runs (4 atoms): 6 s (81 k-points) and 7 s (338 k-points) on 4 vCPUs.", "Our DFT code, r²SCAN single point with band energies, 2 runs (4 atoms, 196 k-points): 7 s (bands at 14 k-points) and 10 s (bands at 99 k-points) on 4 vCPUs.", "Our DFT code, HSE06 single point with band energies (4 atoms, 108 k-points, bands at 3 k-points): 43 s on 16 vCPUs (Intel Xeon).", "Our DFT code, r²SCAN single point with band energies (4 atoms, 196 k-points, bands at 4 k-points): 11 s on 4 vCPUs (Intel Xeon).", "Our DFT code, r²SCAN DFPT Γ-point phonons, permittivity and Born charges with their ground state (4 atoms, 108 k-points, 256-point k-mesh for the density and further k-points of its own for the field's response): 3.2 min on 4 vCPUs (Intel Xeon).", "pydefect, finite-size charge corrections, 17 runs: 2 to 3 s each on 4 vCPUs (AMD EPYC), summing to 42 s.", "Our DFT code, DD-RSH-CAM single point of the perfect supercell for the step to the valence-band top (48 atoms, 1 k-point): 27 s on 16 vCPUs (Intel Xeon).", "Our DFT code, DD-RSH-CAM single point with band edges for the step to the valence-band top (4 atoms, 147 k-points): 10 s on 16 vCPUs (Intel Xeon).", "Its runs, timed or not, include those on the perfect crystal, and the semilocal search for the defect's structures."]}}